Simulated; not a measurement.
{"formula": "TaMnRuAl", "space_group": "F-43m", "property": "relaxed structure and formation energy", "method": {"name": "r²SCAN", "program": "dft", "known_error": "On magnetic metals in our tests, it missed measured formation enthalpies by 0.08 eV per atom and volumes by 2% on average. Its competing phases and elements may have used any of our builds. Put on one zero, their energies agreed within 0.13 meV per atom in nine of ten, but about one magnetic run in fifty ended in another state."}, "notes": ["A learned potential took the relaxation's first steps, and DFT finished it. No distortion of lower symmetry was looked for, except any that an order of spins or orbitals brings, so the crystal may be unstable against one.", "The values with spin–orbit coupling rest on a further run, with no atom moved and the spins started along c. All the others leave it out.", "The hull is built from a list of measured and predicted phases of these elements, in the same method. Most of those were relaxed by a learned potential and then loosely by DFT, which in a few left the potential's cell as it was.", "In our tests the cohesive energies of 22 transition metals missed by 0.4 eV per atom on average, and a compound carries its elements' errors in proportion.", "The states at the Fermi level are averaged over about 0.1 eV.", "Our list of phases has no other structure of this formula, so none was compared.", "r²SCAN can give a metal moments that are too large, or that the real one lacks, and can choose the wrong order."], "caution": "Some of these results are doubtful; see the notes after them.", "values": {"formation_energy_eV_per_atom": -0.443, "energy_above_hull_meV_per_atom": 94, "cohesive_energy_eV_per_atom": 5.71, "band_gap_eV": 0.0, "states_at_fermi_level_per_eV_per_atom": 0.5, "unenhanced_sommerfeld_coefficient_mJ_per_K2_per_mol_of_atoms": 1.18, "density_g_per_cm3": 10.75, "volume_Å3_per_atom": 14.06, "magnetic_order": "antiferromagnetic", "kind_of_order_is_decided_in_this_method": false, "net_moment_μB_per_formula_unit": 0.0, "formation_energy_with_spin_orbit_eV_per_atom": -0.447, "band_gap_with_spin_orbit_eV": 0.0, "states_at_fermi_level_with_spin_orbit_per_eV_per_atom": 0.5, "dimensions_of_bonding": 3, "is_polar": false, "nearest_neighbours_Å": {"Mn–Al": 2.63, "Ta–Mn": 2.63, "Ta–Ru": 2.63}, "neighbours": {"Ta": "4 Mn at 2.63 Å, 4 Ru at 2.63 Å and 6 Al at 3.04 Å", "Mn": "4 Al at 2.63 Å, 4 Ta at 2.63 Å and 6 Ru at 3.04 Å", "Ru": "4 Ta at 2.63 Å, 4 Al at 2.63 Å and 6 Mn at 3.04 Å", "Al": "4 Mn at 2.63 Å, 4 Ru at 2.63 Å and 6 Ta at 3.04 Å"}, "lowest_mixture_of_other_formulas": [{"formula": "Ru2TaAl", "space_group": "Fm-3m", "share_of_atoms": 0.5, "formation_energy_eV_per_atom": -0.833, "structure_is_from": "the Materials Project"}, {"formula": "Ta2Mn3Al", "space_group": "P6_3/mmc", "share_of_atoms": 0.375, "formation_energy_eV_per_atom": -0.214, "structure_is_by_analogy": true}, {"formula": "MnAl", "space_group": "P4/mmm", "share_of_atoms": 0.125, "formation_energy_eV_per_atom": -0.324, "structure_is_from": "the Materials Project"}], "energy_above_that_mixture_meV_per_atom": 94}, "structure": {"cell": {"a": 6.081}, "sites": [["Ta", "4a", 0, 0, 0], ["Mn", "4c", 0.25, 0.25, 0.25], ["Ru", "4d", 0.75, 0.75, 0.75], ["Al", "4b", 0.5, 0.5, 0.5]], "relaxed_in": "r²SCAN", "before_relaxation": {"source": "a calculated one from the Open Quantum Materials Database", "space_group": "F-43m", "cell": {"a": 6.095}, "sites": [["Ta", "4a", 0, 0, 0], ["Mn", "4c", 0.25, 0.25, 0.25], ["Ru", "4d", 0.75, 0.75, 0.75], ["Al", "4b", 0.5, 0.5, 0.5]]}}, "notes_on_the_results": {"notes": ["The formation energy is relative to bcc Ta, antiferromagnetic δ-Mn (lower in r²SCAN than its usual form), hcp Ru and fcc Al.", "The magnetic order is undecided, since the lowest states are too close to rank with confidence.", "In its magnetic order, a distortion strains the crystal by up to 2.1%, which is averaged out in the structure that is given."]}, "run_times": {"relaxation_and_ground_state": ["The learned potential PET-OMat, first guess at the structure, which DFT may not use (4 atoms): 6 s on 4 vCPUs (AMD EPYC).", "r²SCAN single point, 10 runs: from 5 s (4 atoms, 8×8×8 k-mesh, spin-polarised, light settings) to 82 s (8 atoms, 768 k-points, spin-polarised) on 4 vCPUs (Intel Xeon), summing to 5.2 min.", "r²SCAN single point (16 atoms, 1,024 k-points, spin-polarised): 48 s on 16 vCPUs (Intel Xeon).", "r²SCAN relaxation, 2 runs (4 atoms, 9×9×9 k-mesh, spin-polarised): 11 s (4 steps) and 30 s (8 steps) on 4 vCPUs (Intel Xeon).", "r²SCAN relaxation, 5 runs (spin-polarised): from 13 s (4 atoms, 16×16×16 k-mesh, 4 steps) to 28 s (16 atoms, 200 k-points, 6 steps) on 16 vCPUs (Intel Xeon), summing to 1.8 min.", "r²SCAN single point, 2 runs (spin-polarised, light settings): 16 s (4 atoms, 8×8×8 k-mesh) and 24 s (8 atoms, 256 k-points) on 4 vCPUs (Intel Xeon).", "r²SCAN single point with band energies (16 atoms, 1,024 k-points, bands at 112 k-points, spin-polarised): 69 s on 16 vCPUs (Intel Xeon).", "r²SCAN single point with density of states (16 atoms, 75 k-points, 600-point k-mesh for the density of states, spin-polarised): 22 s on 16 vCPUs (Intel Xeon).", "r²SCAN+SOC single point with density of states (16 atoms, 75 k-points, 600-point k-mesh for the density of states): 56 s on 16 vCPUs (Intel Xeon).", "Together these used 1.8 vCPU-hours."]}}